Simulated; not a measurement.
{"formula": "CuB2C8N8", "space_group": "C2/m", "property": "magnetic ground state among collinear orders", "method": {"name": "r²SCAN+rVV10", "program": "dft", "known_error": "On insulators without a U in our tests, it told rightly whether a magnet has a net moment or is an antiferromagnet in 124 of 135, missed measured ordered moments by 0.4 μB on average, and gave an order to 9 of 22 that really have none. Its competing phases and elements may have used any of our builds. Put on one zero, their energies agreed within 0.13 meV per atom in nine of ten, but about one magnetic run in fifty ended in another state."}, "notes": ["The moments are spins alone, and a site's is that within a sphere whose radius is about 0.4 of its atom's shortest bond.", "A label such as N3 counts that element's sites, in the structure's order.", "Without a U, the gap in r²SCAN+rVV10 of a compound with moments on an open d shell can be several times too narrow."], "caution": "Some of these results are doubtful; see the notes after them.", "structure": {"cell": {"a": 13.084, "b": 7.255, "c": 5.898, "beta": 93.91}, "sites": [["Cu", "2a", 0, 0, 0], ["B", "4i", 0.3321, 0, 0.6398], ["C", "4i", 0.2168, 0, 0.7047], ["C", "4i", 0.3364, 0, 0.3727], ["C", "8j", 0.1119, 0.3225, 0.2558], ["N", "4i", 0.1324, 0, 0.7486], ["N", "4i", 0.3382, 0, 0.1776], ["N", "8j", 0.0717, 0.1939, 0.1799]], "relaxed_in": "r²SCAN+rVV10", "starting_structure": "a calculated one from the Materials Project"}, "values": {"magnetic_order": "ferromagnetic", "kind_of_order_is_decided_in_this_method": false, "net_moment_μB_per_formula_unit": 1.0, "magnetisation_T": 0.042, "site_moments_μB": {"Cu": 0.75, "N3": 0.04}, "list_of_orders": [{"order": "spins opposed in none of the Cu–Cu pairs at 5.90 Å, all at 7.25 Å and half at 7.48 Å", "energy_meV_per_magnetic_atom": -0.1}, {"order": "spins opposed in all of the Cu–Cu pairs at 5.90 Å, all at 7.25 Å and half at 7.48 Å", "energy_meV_per_magnetic_atom": -0.1}, {"order": "spins opposed in all of the Cu–Cu pairs at 5.90 Å, none at 7.25 Å and none at 7.48 Å", "energy_meV_per_magnetic_atom": 0.0}, {"order": "parallel spins", "energy_meV_per_magnetic_atom": 0}]}, "ground_state": {"method": "r²SCAN+rVV10", "program": "dft", "energy_above_hull_meV_per_atom": 633}, "notes_on_the_results": {"notes": ["By their coarse meshes of k-points, the list's energies can be several meV off.", "The lowest orders that were compared lie within 1 meV per magnetic atom of each other, so in this method the crystal would order only below about 10 K, if at all, unless other pairs of spins couple more strongly.", "The magnetic order is undecided, since the lowest states are too close to rank with confidence. One of them has opposed spins and no net moment, and the values are for another.", "No state is clearly lower than this one, of those found from seven collinear starts. The list's distances and energies, per Cu, are from rougher runs with fewer k-points, on the structure relaxed from parallel spins. With the full k-points, and relaxed only where that promised a gain, the best other state lies 0.1 meV per Cu lower. That is so slight that parallel spins are shown by convention. The list leaves out further states, from 0.0 up."]}}